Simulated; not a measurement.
{"formula": "LaMoB4", "space_group": "Pbam", "property": "orbital make-up of the electronic states", "method": {"name": "r²SCAN, with Löwdin's projections of the states", "program": "our DFT code", "known_error": "In our tests on 61 crystals, our DFT code and VASP agreed within 0.05 eV on a centre and 1 point on a share nine times in ten, but another choice of orbitals often changes a share by 10 to 60% of itself, and typically moves a centre by 0.1 eV, or by 0.3 for an early metal's d and 0.7 for a metal's p."}, "notes": ["Our DFT code projects the states on free atoms' orbitals, made orthogonal by Löwdin's method, and our own script averages over energy, so counts and shares are approximate.", "A shell's centre is the mean energy of the middle 80% of its filled states, over all its element's atoms, and its marks are the means around their 10% and 90% points. Its count includes its share of the bonds, so a formally empty shell has one too.", "The shares of the highest filled and the lowest empty state are means over any states that are degenerate with them. Those within 0.3 eV can differ, since a flatter band nearby can outweigh that state.", "The rest of the states lies in shells that aren't named, such as most elements' outer s, or in no orbital, as between the atoms. Most metals' empty p shells aren't projected on, so their neighbours' counts and shares take in part of that weight.", "The d shell of La is wide enough to take in part of the neighbours' states, so its weight in the filled states can be too high.", "The f shell of La is empty in the free atom, so its count is mixed in from other states, and its weight in the filled states depends much on the projection.", "r²SCAN puts the empty f levels of La too low, so their share of the lowest empty states can be too high.", "The remaining notes are on the crystal's structure and ground state.", "In an intermetallic compound, boride, carbide or silicide of a transition metal, the gap in r²SCAN can be too wide as well as too narrow."], "structure": {"cell": {"a": 6.174, "b": 11.961, "c": 3.769}, "sites": [["La", "4g", 0.1239, 0.1508, 0], ["Mo", "4g", 0.1244, 0.4191, 0], ["B", "4h", 0.0235, 0.6881, 0.5], ["B", "4h", 0.1111, 0.5454, 0.5], ["B", "4h", 0.1413, 0.9674, 0.5], ["B", "4h", 0.2241, 0.8185, 0.5]], "relaxed_in": "r²SCAN", "starting_structure": "a calculated one from the Alexandria database"}, "values": {"filled_shells": {"La 5d": {"electrons_per_atom": 2.0, "centre_eV": -3.41, "lower_mark_eV": -9.0, "upper_mark_eV": -0.8}, "La 4f": {"electrons_per_atom": 0.2, "centre_eV": -2.09, "lower_mark_eV": -6.0, "upper_mark_eV": -0.4}, "Mo 4d": {"electrons_per_atom": 4.9, "centre_eV": -2.71, "lower_mark_eV": -7.3, "upper_mark_eV": -0.6}, "B 2p": {"electrons_per_atom": 2.4, "centre_eV": -3.73, "lower_mark_eV": -9.7, "upper_mark_eV": -1.2}}, "shares_within_0.3_eV_of_the_valence_band_top_percent": {"Mo 4d": 48, "B 2p": 29, "La 5d": 11, "La 4f": 5, "the rest": 7}, "shares_within_0.3_eV_of_the_conduction_band_bottom_percent": {"Mo 4d": 44, "La 5d": 26, "B 2p": 21, "La 4f": 5, "the rest": 5}, "shares_of_the_highest_filled_state_percent": {"Mo 4d": 52, "B 2p": 22, "La 4f": 9, "La 5d": 6, "the rest": 11}, "shares_of_the_lowest_empty_state_percent": {"Mo 4d": 48, "B 2p": 27, "La 5d": 13, "La 4f": 6, "the rest": 7}}, "ground_state": {"method": "r²SCAN", "program": "our DFT code", "energy_above_hull_meV_per_atom": 43, "magnetic_order": "none"}, "notes_on_the_results": {"notes": ["Energies are from the valence-band top, and states are counted down to −12 eV, or −17 for La 5d, Mo 4d and B 2p. A shell may have gaps between its marks, so its centre is a mean and needn't be a level. Weight in a distant band can pull a mark far out, and the centre too."]}, "run_times": {"this_property": ["Our DFT code, r²SCAN single point with density of states (24 atoms, 120 k-points, 675-point k-mesh for the density of states): 33 s on 16 vCPUs (AMD EPYC)."]}}